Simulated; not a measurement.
{"formula": "RbK2OI", "space_group": "P4/mmm", "property": "refractive index and optical absorption", "method": {"name": "r²SCAN+rVV10 by independent particles, moved to HSE06's gap, without excitons, local fields, phonons or spin–orbit coupling", "program": "dft", "known_error": "In our tests on 54 crystals with direct gaps over 1.2 eV, it missed the refractive index measured below the gap by 3% on average, while Abbe numbers were about a quarter too high, and absorption near the edge was often only half the measured."}, "notes": ["If p, d or f levels of I form a band edge, spin–orbit coupling mixes them, which can brighten a weak or forbidden transition, though not one that parity forbids, and can shrink the spread between polarisations.", "The onsets share the error of HSE06's gap. In our tests on 150 semiconductors to which it gave 1 to 4 eV, HSE06 missed the measured gap by 0.3 eV on average, and was up to about 1 eV too narrow in ionic ones.", "The remaining notes are on the crystal's structure and ground state.", "The gap in r²SCAN+rVV10 is typically 20 to 30% too narrow, by our tests."], "caution": "Some of these results are doubtful; see the notes after them.", "values": {"refractive_index_at_long_wavelengths": 1.73, "electronic_permittivity": 3.01, "refractive_index_at_589_nm": 1.83, "refractive_index_at_589_nm_by_polarisation": {"across c": 1.81, "along c": 1.87}, "birefringence_at_long_wavelengths": 0.019, "birefringence_at_589_nm": 0.058, "abbe_number": null, "onset_of_direct_absorption_at_1_per_μm_eV": 2.23, "onset_above_band_gap_eV": 0.2, "onset_of_direct_absorption_at_10_per_μm_eV": 4.64, "direct_absorption_at_589_nm_per_μm": 0.51, "efficiency_of_an_ideal_solar_cell_0.5_μm_thick_by_direct_absorption_percent": 16.6}, "structure": {"cell": {"a": 5.269, "c": 5.514}, "sites": [["Rb", "1a", 0, 0, 0], ["K", "2e", 0, 0.5, 0.5], ["O", "1b", 0, 0, 0.5], ["I", "1c", 0.5, 0.5, 0]], "relaxed_in": "r²SCAN+rVV10", "starting_structure": "a calculated one, made by putting other elements into a structure from the Materials Project or the Crystallography Open Database and relaxing it with the learned potential PET-OMat"}, "ground_state": {"method": "r²SCAN+rVV10", "program": "dft", "energy_above_hull_meV_per_atom": 16, "magnetic_order": "none"}, "notes_on_the_results": {"notes": ["Every transition is moved up by 0.80 eV, which makes the least direct gap 2.02 eV, as in HSE06. That is also its band gap.", "The transition across r²SCAN+rVV10's least direct gap, at Γ, is weak: its Kane energy 2|p|²/m is 0.26 eV, as a mean over polarisations (0.00 across c and 0.78 along c). No transition at that point up to 3.0 eV higher has a mean Kane energy of 1 eV.", "Some polarisation reaches 1 per μm at 2.06 eV, and at 2.26 eV all of them do, a spread of 0.20 eV. By axis, it is first reached at 2.26 eV across c and 2.06 eV along c.", "Up to 9 eV, the mean ε₂, smoothed by 0.1 eV, has peaks of 1.3 at 5.1 eV and 4.6 at 8.4 eV.", "Light of 589 nm lies above the direct gap, so the index there is the real part of a complex one, which we haven't tested and which can change fast with the wavelength. The mean index rises by 0.0148 from 656 to 486 nm, for an Abbe number of 55.9, which doesn't count, since the crystal absorbs at or near those wavelengths.", "Sunlight (AM1.5G) offers 14.0 mA/cm² above the band gap of 2.02 eV, of which a film 500 nm thick on a mirror, with no reflection at its front, absorbs 10.5. With only the radiative loss of a perfect absorber with that gap, a film's efficiency would be 16.6%."]}, "run_times": {"this_property": ["HSE06 single point with band energies (5 atoms, 5×5×5 k-mesh, bands at 4 k-points): 16 s on 16 vCPUs (Intel Xeon).", "r²SCAN+rVV10 single point with independent-particle optics (5 atoms, 108 k-points, 53 bands, k·p interpolation between the k-points): 32 s on 4 vCPUs (Intel Xeon).", "r²SCAN+rVV10 single point with independent-particle optics (5 atoms, 108 k-points, 1 k-point for the optics, 9 empty bands): 11 s on 4 vCPUs (Intel Xeon).", "Together these used 7.1 vCPU-minutes."]}}